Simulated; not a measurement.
{"material": "amorphous Al₀.₈La₀.₂O₁.₅ on Ge", "family": "amorphous insulators on silicon, germanium and other cubic channels", "design": {"channel": "Ge", "host": "Al", "guest": "La", "share": 0.2, "nitrogen": 0}, "what": "one cell of amorphous Al₀.₈La₀.₂O₁.₅", "formula": "Al37La9O69", "method": "Quenched from the melt with the learned potential PET-MAD, which also gave the vibrations, and relaxed with its cell in r²SCAN (our DFT code). The gap with vibrations is from one snapshot, so its difference from the gap at rest is noisy. A gap is at Γ. It passes over one filled level for every 20 anions, and up to as many empty ones that are spread over fewer than ten atoms. Our DFT code is version 0.2.0, and VASP is version 6.6.1, in our patched build r10. PET-MAD gives forces in two ways, as the gradient of its energy and by a quicker direct prediction, which needn't agree with it. This cell was quenched with the gradient, and the glasses in the method's own check against measurements with the direct forces. The optical permittivity is from r²SCAN in VASP.", "check_against_measurements": {"summary": "This method failed its check, against internal photoemission from one group on 12 channels and photoemission from seven groups on silicon. Between channels, a change in the insulator's conduction edge over the channel's valence edge was 0.68 eV off (root mean square), where 0.5 was allowed and predicting no change gives 0.70. A change of insulator was 0.69 eV off for electrons, against 0.64, and 0.87 for holes, against 0.92. Without silica, both were about twice as far off as predicting no change. Against internal photoemission, the conduction edges of insulators other than silica lay 0.5 eV too low on silicon, on average, and 0.5 eV too high on germanium. Barriers for holes were 0.7 eV too high on average, and Al₂O₃'s and HfO₂'s on silicon 0.9 to 2.3 eV too high. Nine of the alloy channels weren't compared, SiGe among them. The channel's gap, which the barrier for electrons subtracts, is unchecked, as are the density, the permittivity and the bonds.", "properties": {}}, "caveats": ["By our own rule, a cell is partly crystallised if its cations' strongest Bragg peak is over half a perfect crystal's. Glassy ones have 0.15 to 0.4 of it, and some lie between.", "The hybrid's gaps of these glasses can miss those of real films by about 2 eV either way. Silica's is 9.9 eV against a measured 8.9 (Afanas'ev and Stesmans, 2000)."], "quench_ps": 14.4, "partly_crystallised": false, "density_g_cm3": 3.751, "optical_permittivity_zz": 2.993, "gap_ev": {"r2scan": 4.399, "hse06": 5.451, "dielectric_dependent_pbe0": 6.992, "dielectric_dependent_pbe0_with_vibrations": 6.865}, "cations": {"Al": {"anions_around": 4.189, "median_bond_angstrom": 1.78}, "La": {"anions_around": 7.333, "median_bond_angstrom": 2.524}}, "largest_force_left_ev_angstrom": 0.028, "structure_from_learned_potential": {"lattice_angstrom": [[11.425, 0.0, 0.0], [0.0, 11.425, 0.0], [0.0, 0.0, 11.425]], "sites_fractional": [["O", 0.6211, 0.4316, 0.6474], ["Al", 0.4818, 0.9051, 0.7025], ["Al", 0.0856, 0.3329, 0.5589], ["O", 0.076, 0.2917, 0.1725], ["O", 0.0272, 0.2851, 0.8793], ["O", 0.644, 0.3469, 0.1866], ["O", 0.3258, 0.6463, 0.9697], ["Al", 0.0934, 0.788, 0.0351], ["O", 0.2159, 0.2773, 0.4975], ["O", 0.9688, 0.8817, 0.3131], ["O", 0.6934, 0.5907, 0.8222], ["O", 0.3472, 0.598, 0.4787], ["O", 0.4143, 0.4161, 0.3116], ["O", 0.095, 0.7086, 0.9], ["O", 0.8627, 0.3238, 0.0834], ["Al", 0.3323, 0.5436, 0.3346], ["La", 0.7378, 0.9666, 0.2687], ["O", 0.3965, 0.0168, 0.7696], ["O", 0.1782, 0.0641, 0.8814], ["La", 0.2422, 0.2579, 0.2819], ["Al", 0.6879, 0.6677, 0.1594], ["Al", 0.0649, 0.5212, 0.3503], ["Al", 0.2953, 0.8196, 0.2365], ["La", 0.4715, 0.8842, 0.4186], ["Al", 0.809, 0.506, 0.353], ["O", 0.5967, 0.969, 0.607], ["Al", 0.6724, 0.027, 0.977], ["Al", 0.6964, 0.8456, 0.597], ["Al", 0.7119, 0.709, 0.4137], ["O", 0.9333, 0.0714, 0.1921], ["O", 0.2871, 0.6441, 0.7499], ["O", 0.5968, 0.0541, 0.3867], ["O", 0.7017, 0.598, 0.2975], ["O", 0.6086, 0.0953, 0.8504], ["O", 0.4491, 0.4859, 0.8265], ["Al", 0.249, 0.005, 0.0071], ["O", 0.3976, 0.8255, 0.6035], ["O", 0.7142, 0.2077, 0.5686], ["O", 0.2789, 0.8309, 0.3879], ["Al", 0.3111, 0.2031, 0.5991], ["O", 0.999, 0.1995, 0.5506], ["Al", 0.9364, 0.5579, 0.5725], ["O", 0.1991, 0.8604, 0.7501], ["O", 0.4351, 0.2565, 0.9193], ["Al", 0.4847, 0.392, 0.9425], ["O", 0.7946, 0.8388, 0.4751], ["O", 0.612, 0.0435, 0.115], ["O", 0.6159, 0.7256, 0.5365], ["Al", 0.4932, 0.3517, 0.1993], ["Al", 0.6935, 0.7641, 0.8347], ["Al", 0.7272, 0.3942, 0.0707], ["Al", 0.2394, 0.0092, 0.7508], ["O", 0.7792, 0.816, 0.7166], ["O", 0.7753, 0.3744, 0.42], ["O", 0.8314, 0.6073, 0.4685], ["Al", 0.0705, 0.9995, 0.2372], ["O", 0.9788, 0.8954, 0.0053], ["Al", 0.8402, 0.8315, 0.0191], ["Al", 0.855, 0.1332, 0.5727], ["O", 0.2079, 0.4353, 0.908], ["O", 0.5587, 0.6766, 0.0847], ["La", 0.4792, 0.6116, 0.6472], ["La", 0.2068, 0.7406, 0.5521], ["O", 0.0738, 0.6699, 0.3793], ["O", 0.0118, 0.6715, 0.6375], ["Al", 0.736, 0.3665, 0.5685], ["Al", 0.8074, 0.5812, 0.9274], ["O", 0.2729, 0.252, 0.7365], ["O", 0.347, 0.6649, 0.221], ["O", 0.8461, 0.0759, 0.7122], ["O", 0.1193, 0.0827, 0.3609], ["O", 0.8557, 0.0568, 0.4399], ["Al", 0.454, 0.118, 0.8761], ["O", 0.4271, 0.2066, 0.1945], ["Al", 0.7578, 0.1524, 0.8111], ["O", 0.3992, 0.0429, 0.0033], ["Al", 0.1005, 0.0744, 0.5129], ["O", 0.6411, 0.3915, 0.938], ["O", 0.6291, 0.8047, 0.3177], ["La", 0.9988, 0.129, 0.0017], ["O", 0.0332, 0.4593, 0.4873], ["O", 0.8027, 0.1038, 0.9517], ["O", 0.7084, 0.882, 0.9478], ["La", 0.0369, 0.4596, 0.0569], ["O", 0.9144, 0.4864, 0.886], ["Al", 0.1651, 0.3238, 0.8123], ["O", 0.1457, 0.8487, 0.1945], ["O", 0.2228, 0.068, 0.6068], ["Al", 0.9321, 0.3754, 0.7804], ["O", 0.7657, 0.5495, 0.0719], ["Al", 0.4224, 0.6154, 0.0874], ["O", 0.9377, 0.4791, 0.2716], ["O", 0.79, 0.7863, 0.1531], ["O", 0.8438, 0.7249, 0.9102], ["O", 0.2358, 0.8529, 0.9907], ["O", 0.4517, 0.1715, 0.556], ["Al", 0.0379, 0.7535, 0.2602], ["Al", 0.9232, 0.9176, 0.4544], ["Al", 0.5886, 0.1164, 0.5263], ["Al", 0.2407, 0.7514, 0.8635], ["O", 0.0733, 0.3855, 0.7002], ["Al", 0.677, 0.4344, 0.7908], ["O", 0.0331, 0.9383, 0.5559], ["O", 0.7835, 0.3047, 0.7877], ["La", 0.897, 0.2561, 0.2706], ["O", 0.1959, 0.4746, 0.2929], ["O", 0.4434, 0.4534, 0.0804], ["O", 0.3959, 0.9377, 0.2165], ["La", 0.9813, 0.8223, 0.7636], ["Al", 0.3093, 0.5379, 0.861], ["O", 0.0287, 0.6757, 0.1277], ["O", 0.5524, 0.7918, 0.777], ["Al", 0.4606, 0.0615, 0.1464], ["O", 0.8595, 0.4408, 0.6444], ["O", 0.1668, 0.0625, 0.1243]]}, "structure_after_r2scan": {"lattice_angstrom": [[11.308, 0.077, 0.062], [0.077, 11.207, -0.072], [0.062, -0.072, 11.712]], "sites_fractional": [["O", 0.6142, 0.4401, 0.6498], ["Al", 0.4802, 0.9073, 0.6983], ["Al", 0.0847, 0.3357, 0.5607], ["O", 0.0809, 0.2957, 0.1703], ["O", 0.0229, 0.2793, 0.8662], ["O", 0.6556, 0.3429, 0.1923], ["O", 0.3323, 0.6378, 0.9722], ["Al", 0.0923, 0.7856, 0.0317], ["O", 0.2133, 0.2712, 0.4972], ["O", 0.9656, 0.8839, 0.3082], ["O", 0.6826, 0.5901, 0.8323], ["O", 0.3453, 0.6037, 0.476], ["O", 0.4241, 0.4169, 0.3186], ["O", 0.0951, 0.7025, 0.9002], ["O", 0.8697, 0.3185, 0.0811], ["Al", 0.3346, 0.5441, 0.3364], ["La", 0.7393, 0.9722, 0.2668], ["O", 0.394, 0.0177, 0.7699], ["O", 0.1818, 0.0662, 0.8835], ["La", 0.2441, 0.2556, 0.279], ["Al", 0.6902, 0.6666, 0.1613], ["Al", 0.0658, 0.5207, 0.3514], ["Al", 0.2967, 0.8214, 0.2395], ["La", 0.4719, 0.8913, 0.4197], ["Al", 0.8072, 0.5053, 0.3588], ["O", 0.5971, 0.9712, 0.6077], ["Al", 0.6726, 0.0305, 0.9725], ["Al", 0.6993, 0.846, 0.5981], ["Al", 0.7143, 0.7145, 0.4129], ["O", 0.9351, 0.0748, 0.1917], ["O", 0.2986, 0.6372, 0.7559], ["O", 0.5995, 0.0582, 0.3899], ["O", 0.7051, 0.6009, 0.2979], ["O", 0.6058, 0.0993, 0.8507], ["O", 0.4677, 0.4689, 0.8365], ["Al", 0.2501, 0.0032, 0.0056], ["O", 0.3938, 0.8302, 0.6007], ["O", 0.712, 0.2104, 0.5716], ["O", 0.2768, 0.8405, 0.3862], ["Al", 0.3097, 0.2028, 0.5993], ["O", 0.9986, 0.2014, 0.5526], ["Al", 0.9356, 0.5604, 0.5713], ["O", 0.1959, 0.8575, 0.7519], ["O", 0.4178, 0.2501, 0.9321], ["Al", 0.484, 0.3783, 0.9609], ["O", 0.797, 0.8431, 0.4778], ["O", 0.6178, 0.0466, 0.1111], ["O", 0.6151, 0.7292, 0.5326], ["Al", 0.5025, 0.3487, 0.2088], ["Al", 0.6873, 0.7614, 0.833], ["Al", 0.7315, 0.3883, 0.0719], ["Al", 0.2365, 0.0091, 0.7521], ["O", 0.7762, 0.8061, 0.7159], ["O", 0.7725, 0.3756, 0.4285], ["O", 0.8314, 0.6107, 0.4692], ["Al", 0.073, 0.0017, 0.2349], ["O", 0.9758, 0.8946, 0.004], ["Al", 0.8354, 0.8306, 0.0152], ["Al", 0.8547, 0.1349, 0.5709], ["O", 0.2105, 0.4329, 0.906], ["O", 0.5586, 0.6768, 0.0929], ["La", 0.4755, 0.6144, 0.6353], ["La", 0.2014, 0.7521, 0.547], ["O", 0.0746, 0.6732, 0.3744], ["O", 0.0126, 0.6755, 0.6339], ["Al", 0.734, 0.3718, 0.5765], ["Al", 0.8015, 0.5764, 0.9276], ["O", 0.2764, 0.2609, 0.7315], ["O", 0.3458, 0.6636, 0.2234], ["O", 0.843, 0.0706, 0.7044], ["O", 0.1208, 0.0848, 0.3583], ["O", 0.8584, 0.0639, 0.4362], ["Al", 0.4497, 0.1141, 0.8787], ["O", 0.4333, 0.2044, 0.1949], ["Al", 0.7571, 0.1526, 0.8053], ["O", 0.4037, 0.0321, 0.0026], ["Al", 0.105, 0.0792, 0.5091], ["O", 0.6406, 0.3795, 0.948], ["O", 0.6327, 0.8111, 0.3199], ["La", 0.9988, 0.136, 0.0039], ["O", 0.0351, 0.4619, 0.4864], ["O", 0.8054, 0.1021, 0.9409], ["O", 0.7027, 0.8808, 0.9437], ["La", 0.0387, 0.4625, 0.0531], ["O", 0.9144, 0.4842, 0.8868], ["Al", 0.1615, 0.3264, 0.8069], ["O", 0.1476, 0.8498, 0.1931], ["O", 0.2202, 0.0672, 0.6111], ["Al", 0.9245, 0.3773, 0.7762], ["O", 0.767, 0.5464, 0.0715], ["Al", 0.4231, 0.6133, 0.0922], ["O", 0.9373, 0.4783, 0.2766], ["O", 0.789, 0.7881, 0.1481], ["O", 0.8419, 0.7213, 0.9086], ["O", 0.234, 0.8492, 0.9873], ["O", 0.4497, 0.1682, 0.5542], ["Al", 0.0387, 0.7536, 0.256], ["Al", 0.9253, 0.9207, 0.449], ["Al", 0.5907, 0.1186, 0.5279], ["Al", 0.241, 0.7464, 0.8626], ["O", 0.0718, 0.3924, 0.6985], ["Al", 0.6377, 0.4384, 0.8004], ["O", 0.0391, 0.9379, 0.5445], ["O", 0.7727, 0.308, 0.7815], ["La", 0.8955, 0.259, 0.2709], ["O", 0.1999, 0.4717, 0.2977], ["O", 0.4465, 0.4487, 0.0921], ["O", 0.4001, 0.9368, 0.2161], ["La", 0.9775, 0.8191, 0.767], ["Al", 0.3219, 0.5293, 0.8629], ["O", 0.0327, 0.6732, 0.1261], ["O", 0.5479, 0.7913, 0.7709], ["Al", 0.4638, 0.0571, 0.1417], ["O", 0.8599, 0.4446, 0.6427], ["O", 0.1703, 0.0631, 0.1234]]}, "run_times": ["r²SCAN and HSE06 on the channel's crystal in our DFT code (8 atoms): 44 s on 16 vCPUs (Intel Xeon).", "melt and quench of the insulator on the channel with PET-MAD, 10 runs (244 atoms): 980 to 1,365 s each on 16 vCPUs (AMD EPYC).", "r²SCAN relaxation of the stack in our DFT code, 10 runs (244 atoms): 279 to 849 s each on 16 vCPUs (AMD EPYC, Intel Xeon).", "melt, quench and vibrations of the glass with PET-MAD, on its energy's gradient, 6 runs (115 atoms): 4,424 to 4,764 s each on 4 vCPUs (AMD EPYC).", "r²SCAN relaxation of the glass in our DFT code, 6 runs (115 atoms): 152 to 346 s each on 16 vCPUs (Intel Xeon).", "levels of the glass in our DFT code, once with HSE06 and twice with dielectric-dependent PBE0, 6 runs (115 atoms): 181 to 581 s each on 16 vCPUs (AMD EPYC, Intel Xeon)."]}